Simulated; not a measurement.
{"formula": "CuB2S4O16", "space_group": "P-1", "property": "magnetic ordering temperature, exchange couplings and magnons", "method": {"name": "r²SCAN fit to collinear orders' energies, with a classical Monte Carlo", "program": "The DFT code and UppASD 6.0.2", "known_error": "Our tests had too few crystals with such spins to give its error."}, "notes": ["These values belong to the calculated collinear order, which may well not be the real one, and another order would have others.", "The couplings are from the energies of collinear orders, with the relaxed crystal held. 14 runs were made, in cells of up to 46 atoms. The k-meshes have 24 to 27 points.", "This fit gave KCuF₃ five times its measured temperature, so with spins on Cu its temperatures may be far too high.", "The remaining notes are on the crystal's structure and ground state.", "r²SCAN can choose the wrong magnetic order, or give one to a crystal that really has none."], "caution": "The crystal's structure or ground state is in some doubt; see the notes after the results.", "structure": {"cell": {"a": 5.309, "b": 7.207, "c": 7.932, "alpha": 73.2, "beta": 70.86, "gamma": 85.66}, "sites": [["Cu", "1a", 0, 0, 0], ["B", "2i", 0.0985, 0.2752, 0.4644], ["S", "2i", 0.0918, 0.4208, 0.7501], ["S", "2i", 0.2815, 0.9918, 0.2945], ["O", "2i", 0.0909, 0.0721, 0.1967], ["O", "2i", 0.0818, 0.7349, 0.1046], ["O", "2i", 0.1076, 0.4229, 0.2923], ["O", "2i", 0.1795, 0.7942, 0.4336], ["O", "2i", 0.215, 0.3554, 0.5731], ["O", "2i", 0.282, 0.1203, 0.4174], ["O", "2i", 0.299, 0.4906, 0.7921], ["O", "2i", 0.4522, 0.033, 0.8125]], "relaxed_in": "r²SCAN", "starting_structure": "a measured one from the Crystallography Open Database"}, "values": {"curie_temperature_K": null}, "ground_state": {"method": "r²SCAN", "program": "dft", "energy_above_hull_meV_per_atom": 0, "magnetic_order": "ferromagnetic", "kind_of_order_is_decided_in_this_method": false}, "notes_on_the_results": {"notes": ["They are fitted to E = −Σ J e·e over pairs of unit vectors, so a positive J favours parallel spins. There are 7 couplings, out to 9.4 Å, which take in those of longer bonds. The fit has no separate term for one bond within that reach. They have as many terms as there are energies, so nothing tests the fit. The spins are Cu 1.0 μB, by the orders' net moments.", "No coupling reaches 0.01 meV, so its spins are as good as free, and there are no values.", "The remaining notes are on the crystal's structure and ground state.", "The magnetic order is undecided, since the lowest states are too close to rank with confidence.", "Without a U, the gap in r²SCAN of a compound with moments on an open d shell can be several times too narrow."]}, "run_times": {"this_property": ["r²SCAN single point, 14 runs (46 atoms, spin-polarised): from 19 s to 38 s (both of those: 24 k-points) on 16 vCPUs (AMD EPYC), summing to 6.1 min."]}}